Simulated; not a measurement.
{"formula": "Ba2SrTi2O7", "space_group": "I4/mmm", "property": "Seebeck coefficient against doping and temperature", "of": {"carriers": "holes"}, "method": {"name": "Boltzmann equation at a constant relaxation time, on HSE06's bands with spin–orbit coupling, as our own script fitted them to its levels and r²SCAN's", "program": "The DFT code and BoltzTraP2 26.3.1", "known_error": "In our only tests with gaps over 1 eV in r²SCAN, on three oxides and TiCoSb, whose gaps reach 2.2 eV, it fell short of all 14 measured coefficients, typically by a third. Our checks add no k-points between the lines that a note describes, so a value can occasionally be off by several times what they show, above all where many bands cross near an edge, as in a supercell."}, "notes": ["Each mass is that of one parabolic band with as many holes and the same conductivity or Seebeck coefficient.", "The values without an axis are for grains of all orientations side by side.", "While one sign of carrier conducts, the coefficient depends on how the relaxation time changes with energy, and not on its length. The second set of values has scattering in proportion to the density of states, which in doped crystals missed measurements by more, nearly always falling short, and sometimes had the wrong sign.", "Doping only moves the Fermi level in the static crystal's bands, which is crude at 10²¹ per cm³. Phonon drag and polarons are left out, and whether the crystal can be so doped or so heated isn't calculated.", "The remaining notes are on the crystal's structure and ground state.", "The gap in r²SCAN is typically 20 to 30% too narrow, by our tests."], "caution": "Some of these results are doubtful; see the notes after them.", "structure": {"cell": {"a": 3.965, "c": 21.178}, "sites": [["Ba", "4e", 0, 0, 0.1826], ["Sr", "2a", 0, 0, 0], ["Ti", "4e", 0, 0, 0.4075], ["O", "2b", 0, 0, 0.5], ["O", "4e", 0, 0, 0.3149], ["O", "8g", 0, 0.5, 0.0908]], "relaxed_in": "r²SCAN", "starting_structure": "a calculated one, made by putting other elements into a structure from the Materials Project or the Crystallography Open Database and relaxing it with the learned potential PET-OMat"}, "values": {"net_doping_per_cm3": [1e+18, 1e+19, 1e+20, 1e+21], "seebeck_coefficient_microvolt_per_K": {"300 K": [799, 600, 402, 204], "600 K": [858, 659, 461, 262], "900 K": [888, 690, 492, 293]}, "seebeck_coefficient_with_scattering_by_density_of_states_microvolt_per_K": {"300 K": [809, 610, 413, 220], "600 K": [866, 667, 469, 269], "900 K": [887, 689, 490, 290]}, "seebeck_coefficient_by_axis_microvolt_per_K": {"a": {"300 K": [801, 603, 404, 206], "600 K": [855, 657, 458, 259], "900 K": [886, 687, 489, 290]}, "c": {"300 K": [782, 583, 384, 185], "600 K": [873, 675, 477, 283], "900 K": [908, 710, 512, 313]}}, "conductivity_over_relaxation_time_1e18_per_ohm_m_s": {"300 K": [0.006, 0.06, 0.6, 6.0], "600 K": [0.0062, 0.062, 0.62, 6.2], "900 K": [0.0064, 0.064, 0.64, 6.5]}, "conductivity_over_relaxation_time_by_axis_1e18_per_ohm_m_s": {"a": {"300 K": [0.008, 0.08, 0.8, 8.0], "600 K": [0.0082, 0.082, 0.82, 8.3], "900 K": [0.0084, 0.084, 0.84, 8.5]}, "c": {"300 K": [0.0021, 0.021, 0.21, 2.0], "600 K": [0.0021, 0.021, 0.21, 2.1], "900 K": [0.0024, 0.024, 0.24, 2.5]}}, "fermi_level_below_the_valence_band_top_eV": {"300 K": [-0.18, -0.12, -0.06, 0.01], "600 K": [-0.4, -0.29, -0.17, -0.04], "900 K": [-0.64, -0.46, -0.28, -0.09]}, "conductivity_mass_in_electron_masses": {"300 K": [4.7, 4.7, 4.7, 4.7], "600 K": [4.5, 4.5, 4.5, 4.5], "900 K": [4.4, 4.4, 4.4, 4.3]}, "seebeck_mass_in_electron_masses": {"300 K": [11, 11, 11, 9.9], "600 K": [8.4, 8.4, 8.3, 8.1], "900 K": [7.1, 7.1, 7.1, 6.9]}, "highest_power_factor_over_relaxation_time_1e10_W_per_m_K2_s": {"300 K": 25, "600 K": 43, "900 K": 55}, "doping_at_that_power_factor_per_cm3": {"300 K": 1e+21, "600 K": 1e+21, "900 K": 1e+21}, "seebeck_coefficient_at_that_power_factor_microvolt_per_K": {"300 K": 204, "600 K": 262, "900 K": 293}, "gap_of_these_bands_eV": 3.45}, "ground_state": {"method": "r²SCAN", "program": "dft", "energy_above_hull_meV_per_atom": 10, "magnetic_order": "none"}, "notes_on_the_results": {"notes": ["The bands are r²SCAN's, corrected by a fit to HSE06's own levels at 43 k-points. Near the edges the fit misses a point that is left out of it by about 2 meV, on average.", "The bands have a gap of 3.45 eV, against a gap of 2.35 eV in r²SCAN with spin–orbit coupling.", "Within 0.3 eV of their top, the valence bands have maxima at the zone-boundary point k = (0.5, 0, 0.5) (2 valleys), at the zone-boundary point k = (0.5, 0.5, 0) (2 valleys, 0.01 eV lower), at the zone-boundary point k = (0.5, 0.5, 0) (2 valleys, 0.07 eV lower), at the zone-boundary point k = (0.5, 0.5, 0.5) (2 valleys, 0.09 eV lower) and further off at other points. Here k is in the reciprocal axes of the conventional cell. Valleys with a barrier of under 15 meV between them count as one. Where two bands cross, the interpolation can make the crossing look like a valley.", "The sums count the calculated bands' states within 1.2 eV of the band edges, with BoltzTraP2's limit on the Fermi function's argument (fd._FD_XMAX) set to 60. For the second set, our script finds the mean squared velocity at each energy in bins of 0.005 meV, on up to eight randomly shifted k-meshes.", "BoltzTraP2 interpolated the bands from 720 k-points that symmetry leaves distinct, and misses further points near the edges by about 1 meV. The crystal's lattice planes lie up to 10.6 Å apart, so each k-point near a band edge was put on a line of 16 across the zone, at right angles to those planes. As a check, the sums were repeated with lines of half as many, and with a Fourier series that is smoother from one line to the next, each time with other random shifts. That changes the given tables of Seebeck coefficients and conductivities by 3% or less, with a coefficient's size taken as at least 86 μV/K and at most 500.", "The highest power factor is sought among the dopings of 10¹⁷ to 10²¹ per cm³ that give the coefficient the carriers' own sign, and leave the Fermi level within 0.5 eV of the gap. At 300, 600 and 900 K it is still rising at one of those limits."]}, "run_times": {"this_property": ["r²SCAN+SOC single point with band energies, 4 runs (12 atoms, 64 k-points): from 11 s (bands at 35 k-points) to 29 s (bands at 41 k-points) on 16 vCPUs, summing to 64 s.", "r²SCAN+SOC single point with band energies (12 atoms, 64 k-points, bands at 6 k-points): 14 s on 4 vCPUs (Intel Xeon).", "Gaussian-process model of a hybrid's correction to the bands, 3 runs: 1 to 2 s each on 4 vCPUs (AMD EPYC), summing to 5 s.", "HSE06+SOC single point with band energies, 2 runs (12 atoms, 25 k-points, light settings): 47 s (bands at 21 k-points) and 57 s (bands at 16 k-points) on 16 vCPUs (AMD EPYC).", "r²SCAN+SOC single point with band energies, 4 runs (12 atoms, 64 k-points): from 1.8 min to 3.7 min (both of those: bands at 131 k-points) on 16 vCPUs (Intel Xeon), summing to 11 min.", "BoltzTraP2, band interpolation and Boltzmann transport, 3 runs (12 atoms, 13 bands): from 18 s to 50 s (both of those: 720 irreducible k-points) on 4 vCPUs, summing to 1.9 min.", "BoltzTraP2, band interpolation and search for valleys (12 atoms, 13 bands, 203 irreducible k-points): 6 s on 4 vCPUs (Intel Xeon).", "Together these used 3.8 vCPU-hours."]}}